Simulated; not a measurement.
{"formula": "PbSe", "space_group": "Fm-3m", "property": "relaxed structure and ground state", "method": {"name": "PBE+D3", "program": "dft", "in_general": "The crystal is relaxed with density functional theory in a plane-wave PAW code, using PBE+D3, with spin. That is PBE, a GGA functional, with the D3(BJ) correction for dispersion forces. DFT starts from a learned potential's guess (PET-MAD or PET-OMat) where that lies near the starting structure, and from the starting structure too where the guess goes far. A few collinear magnetic orders are tried wherever a moment survives, and the relaxation keeps the starting symmetry unless such an order lowers it. All this is at 0 K, for perfectly ordered crystals, without zero-point energy, spin–orbit coupling or a Hubbard U.", "caveats": ["Spin–orbit coupling, which is left out, may narrow or close this gap. In our tests on 186 insulators with lead, pooled over methods from PBE and r²SCAN to hybrids and G₀W₀, it took 0.3 eV off the gap in the median, and up to 1.4."]}, "structure": {"cell": {"a": 6.133}, "sites": [["Pb", "4a", 0, 0, 0], ["Se", "4b", 0.5, 0.5, 0.5]], "relaxed_in": "PBE+D3", "starting_structure": "a measured one from the Crystallography Open Database", "before_relaxation": {"space_group": "Fm-3m", "cell": {"a": 6.121}, "sites": [["Pb", "4a", 0, 0, 0], ["Se", "4b", 0.5, 0.5, 0.5]]}}, "values": {"volume_Å3_per_atom": 28.83, "density_g_per_cm3": 8.24, "formation_energy_eV_per_atom": -0.561, "band_gap_eV": 0.31, "least_direct_gap_eV": 0.31, "magnetic_order": "none"}, "measured": ["Measured at 298 K: a = 6.121 Å (Noda et al., Acta Crystallographica C, 1987; COD 9011360). The relaxed volume is 0.6% larger."], "notes_on_the_results": {"notes": ["Relaxed PbSe: space group Fm-3m, 2 atoms in the primitive cell, 28.83 Å³ per atom, 8.24 g/cm³", "Neighbours: Pb has 6 Se at 3.07 Å [PbSe₆ octahedron]. Se has 6 Pb at 3.07 Å.", "Formation energy: −0.561 eV per atom, from fcc Pb (space group Fm-3m) and trigonal Se (space group P3_121).", "Magnetism: no moments survive from a start with parallel spins.", "Band gap (PBE+D3): 0.31 eV, direct, at L. Spin–orbit coupling, which is left out, may narrow or close this gap. In our tests on 186 insulators with lead, pooled over methods from PBE and r²SCAN to hybrids and G₀W₀, it took 0.3 eV off the gap in the median, and up to 1.4."]}, "run_times": {"this_calculation": ["PBE+D3 single point, 2 runs (2 atoms): 1 s (6×6×6 k-mesh, spin-polarised) and 1 s (9×9×9 k-mesh) on 4 vCPUs (Intel Xeon).", "PBE+D3 relaxation (2 atoms, 7×7×7 k-mesh, 4 steps): 2 s on 4 vCPUs (Intel Xeon).", "PBE+D3 single point with band energies, 3 runs (2 atoms, 7×7×7 k-mesh): from 1 s (bands at 73 k-points) to 1 s (bands at 3 k-points) on 4 vCPUs (Intel Xeon), summing to 3 s.", "s-dftd3, D3 dispersion energies at several volumes (2 atoms): 1 s on 4 vCPUs (AMD EPYC).", "Together these used 32 vCPU-seconds."]}}